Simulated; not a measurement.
{"formula": "RhIn", "space_group": "Pm-3m", "property": "Bader charges", "method": {"name": "r²SCAN, with Bader's analysis of the density", "program": "our DFT code", "known_error": "In our tests on over 100 crystals, our DFT code's and VASP's mean charges of an element differed by 0.01 e in the median, and by about 0.3 e at most, in perchlorates, where our DFT code's match a calculation with all the electrons."}, "notes": ["A Bader charge is not an oxidation state: in a salt it's usually smaller, and in an alloy it also counts how the atoms share the space.", "Our own script averages the atoms' charges, and gives any maximum of the density on a bond between two like atoms of a non-metal or metalloid to those atoms.", "Electrons between the atoms, as in an electride, count as an atom's unless the density has a maximum there."], "structure": {"cell": {"a": 3.204}, "sites": [["Rh", "1a", 0, 0, 0], ["In", "1b", 0.5, 0.5, 0.5]], "relaxed_in": "r²SCAN", "starting_structure": "a measured one from the Crystallography Open Database"}, "values": {"mean_charges_e": {"Rh": -0.69, "In": 0.69}, "mean_basin_volumes_Å3": {"Rh": 18.0, "In": 14.9}}, "ground_state": {"method": "r²SCAN", "program": "our DFT code", "energy_above_hull_meV_per_atom": 0, "magnetic_order": "none"}, "run_times": {"this_property": ["Our DFT code, r²SCAN single point with Bader charges (2 atoms, 6,912 k-points): 7 s on 4 vCPUs (Intel Xeon)."]}}